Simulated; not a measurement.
{"formula": "Ni2MnAl", "space_group": "P4/mmm", "property": "Bader charges", "method": {"name": "r²SCAN, with Bader's analysis of the density", "program": "our DFT code", "known_error": "In our tests on over 100 crystals, our DFT code's and VASP's mean charges of an element differed by 0.01 e in the median, and by about 0.3 e at most, in perchlorates, where our DFT code's match a calculation with all the electrons."}, "notes": ["A Bader charge is not an oxidation state: in a salt it's usually smaller, and in an alloy it also counts how the atoms share the space.", "Our own script averages the atoms' charges, and gives any maximum of the density on a bond between two like atoms of a non-metal or metalloid to those atoms.", "Electrons between the atoms, as in an electride, count as an atom's unless the density has a maximum there.", "The remaining notes are on the crystal's structure and ground state.", "r²SCAN can give a metal moments that are too large, or that the real one lacks, and can choose the wrong order."], "caution": "The crystal's structure or ground state is in some doubt; see the notes after the results.", "structure": {"cell": {"a": 3.89, "c": 3.174}, "sites": [["Ni", "2e", 0, 0.5, 0.5], ["Mn", "1a", 0, 0, 0], ["Al", "1c", 0.5, 0.5, 0]], "relaxed_in": "r²SCAN", "starting_structure": "a calculated one from the Open Quantum Materials Database"}, "values": {"mean_charges_e": {"Ni": -1.12, "Mn": 0.53, "Al": 1.72}, "mean_basin_volumes_Å3": {"Ni": 15.2, "Mn": 11.0, "Al": 6.5}}, "ground_state": {"method": "r²SCAN", "program": "our DFT code", "energy_above_hull_meV_per_atom": 24, "magnetic_order": "ferromagnetic"}, "notes_on_the_results": {"notes": ["The remaining notes are on the crystal's structure and ground state.", "The crystal lies 24 meV per atom above another structure of this formula, one built by analogy with a form of Ni₂MnGa, in space group I4/mmm.", "Another structure of this formula, one from the Materials Project in space group Fm-3m, lies 20 meV per atom below the crystal."]}, "run_times": {"this_property": ["Our DFT code, r²SCAN single point with Bader charges (4 atoms, 4,320 k-points, spin-polarised): 67 s on 4 vCPUs (Intel Xeon)."]}}